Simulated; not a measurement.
{"formula": "CoSb3", "space_group": "Im-3", "property": "each d shell's own U and V, and the gap and moments with them", "method": {"name": "linear response for U and V in r²SCAN, starting from the crystal as relaxed in r²SCAN", "program": "dft", "settings": {"element": "Co"}, "run_in": "r²SCAN+U+V", "as_run": ["The DFT code calculated U and V by linear response in r²SCAN, without spin and with no atom moved, and repeated that until they were self-consistent."], "by_quantity": ["band gap: r²SCAN with its own U and V"], "in_general": "U, the repulsion within a d shell, and V, that with the ligands' p shells, come from their occupations' response to shifted levels, self-consistently in r²SCAN, on the ground state's structure and magnetic order. A U belongs to its functional and orbitals, here the 2+ ions'. Gaps missed measured ones by 0.4 eV on average in chlorides, bromides and chalcogenides, and 1 in oxides. MnF₂'s is over 3 eV too narrow. The DFT code calculates the states, their responses and each U and V. Our own scripts take means, gaps and orbitals' shares from its outputs, and the middle of any V that it gives only as a range.", "caveats": ["U and V are calculated, but the orbitals on which they act were chosen here partly for giving gaps nearer to some measured ones, perhaps including this crystal's."]}, "notes": ["The DFT code calculated U and V by linear response in r²SCAN, without spin and with no atom moved, and repeated that until they were self-consistent."], "structure": {"cell": {"a": 9.056}, "sites": [["Co", "8c", 0.25, 0.25, 0.25], ["Sb", "24g", 0, 0.1586, 0.334]], "relaxed_in": "r²SCAN", "starting_structure": "a measured one from the Crystallography Open Database"}, "values": {"mean_U_by_linear_response_in_r²SCAN_in_eV": 7.93, "mean_V_to_the_ligands_by_linear_response_in_r²SCAN_in_eV": 0.41, "band_gap_by_r²SCAN+U+V_in_eV": 0.47, "band_gap_by_r²SCAN+U_with_its_own_U_and_no_V_in_eV": 0.46, "largest_moment_of_an_atom_by_r²SCAN+U+V_in_μB": 0}, "notes_on_the_results": {"notes": ["U: Co 7.93 eV. V: Co–Sb 0.41 eV at 2.53 Å.", "Raising the d levels of one Co atom drives electrons out of its shell at 0.510 per eV with the potential held, and at 0.105 once the other electrons have responded. U is roughly the difference of those two rates' reciprocals.", "Occupations of the natural d orbitals, out of 1: Co, 7.88 electrons, 0.95 × 3, 0.54 × 2 of each spin.", "Band gap: U and V give 0.47 eV, the same U alone gives 0.46 eV, and plain r²SCAN gives 0.37 eV.", "Within 0.3 eV of the k-mesh's band edges, the valence band is 92% Sb p, and the conduction band 43% Co d, 36% Sb p and 21% other orbitals. Here d is counted on the 2+ ions' orbitals, and the other orbitals are all the rest, such as s bands and the other cations' empty shells."]}, "run_times": {"this_calculation": ["r²SCAN+U+V self-consistent Hubbard parameters by DFPT with ground states and bands (16 atoms, 4 k-points, 2-point q-mesh): 2.5 min on 16 vCPUs (AMD EPYC)."]}}